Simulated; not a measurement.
{"property": "capture of carriers at a defect's level", "host": "bixbyite In₂O₃", "formula": "In2O3", "space_group": "Ia-3", "defect": "C on a site of O next to an interstitial H", "symbol": "C_O–H_i", "level": "(0/-1)", "series": ["Capture at the levels of C_O–H_i in bixbyite In₂O₃", "Capture at the (0/-1) level of C_O in bixbyite In₂O₃, alone and with a neighbouring defect", "Capture at the (0/-1) level of H_i in bixbyite In₂O₃, alone and with a neighbouring defect"], "method": "Every value is calculated by DFT, and not measured, in our plane-wave PAW DFT code. Each is under its method's name: the screened hybrid HSE06; DD-r²SCAN, which is r²SCAN with a share of 1/ε∞ = 0.232 of unscreened exact exchange; the middle-range hybrid HISS; or plain r²SCAN, whose gap is too narrow. The cell has 160 sites, on r²SCAN's lattice, with one mean-value k-point and smooth cutoffs centred on 510 eV (HSE06 and HISS) and 540 eV (DD-r²SCAN and r²SCAN). Each charge's start came from a search of many sites, shapes and spins in r²SCAN and HSE06, on an earlier build. HSE06 relaxed those starts. To find two states that a downhill path joins, one charge's structure is then given the other charge and relaxed. Each method relaxed both states at those spins, and followed each along the line through the minima, with closed shells kept unpolarised. Lower electronic states were searched for at both minima's structures, and not at the other points. The points take a looser SCF tolerance than the default, which moved a test's energy by under 0.2 meV. Where the carrier leaves its orbital on the defect, the difference of the two curves is extended as a straight line. Levels have Kumagai and Oba's correction (Phys. Rev. B 89, 195205), and count from that method's own band edges. The ions beyond the cell are added, as a second vibration that a point charge displaces, to the relaxation energies, Huang–Rhys factors, light, barriers and cross-sections. Cross-sections follow Alkauskas, Yan and Van de Walle (Phys. Rev. B 90, 075202), on each method's anharmonic curves. All take HSE06's electron–phonon coupling with the bands within 26 meV of the edge, uncorrected for the cell's charge, and a point charge's Sommerfeld factor at HSE06's harmonic mean mass. That analysis is by our own code. There is no spin–orbit coupling, dispersion term, vibrational entropy or narrowing of the gap by vibrations.", "lab_check": {"result": "This kind missed most of the marks that were set before it was compared with measurements. Only its levels passed. The figures are HSE06's, mostly for Si, Ge and GaN, and no gate oxide or silicon nitride was checked.", "levels": "Passed in HSE06 and DD-r²SCAN, and missed in the other two. 55 of 57 were found, and missed by 0.13 eV on average (10% of the gap), and by up to 0.67. DD-r²SCAN's missed by 0.13, HISS's by 0.18 and r²SCAN's by 0.28. Differences within a host missed by 0.14 eV, which is 90% of their mean size, though those over 0.2 eV had the right sign in 93% of pairs. The only three in oxides (Ga₂O₃ and ZnO) were all about 0.4 eV too shallow (34 to 71% of their depth). HSE06's gaps of GaN and AlN are 8% too narrow, and the other hybrids' 5 to 16% too wide. Oxides' gaps may be further off.", "relaxation_energies": "Missed. 20 were too large by 0.17 eV on average (53% of the measured mean), as an offset and not a factor, and the other hybrids' were larger still. In GaN about 0.07 eV of that comes from how the measured ones are defined. Changes within a host were good to 28%, and those over 0.1 eV had the right sign in 96% of pairs. Ten phonon energies were 37% too low, largely as they leave out the ions beyond the cell.", "light": "Missed. All 16 energies were too low, by 0.45 eV on average (17%; DD-r²SCAN's missed by 12% and HISS's by 11%) and by up to 1.3 in ZnO, though changes over 0.2 eV within a host all had the right sign. Ten widths in GaN were within 11% on average, but their order was unreliable.", "cross_sections": "Missed badly. 30 of 44 got a value. The 16 that release under three times their relaxation energy were off by a median factor of 10, and by up to 10⁵. The other 14 were off by a median factor of about 6,000, and by up to 10¹⁰ or more, nearly all too low, as were all 7 at attractive centres.", "barriers": "Missed. The cross-sections' own had a value for only 11, which missed by 0.02 eV on average, or as much as their size. Of the 16 classical barriers on the curves, 8 were under 0.1 eV, and the rest were 0.12 to 2.3 eV. So a high barrier or a small cross-section here doesn't show that the real capture is slow."}, "known_error": "A random sample, of 69 levels of 25 defects, was repeated in HSE06 in a cell about twice as large, at one k-point. In gaps over 2 eV the levels moved by 0.3% of the gap on average, the relaxation energies by 1.5% of their mean and the barriers by 5% of theirs. In narrower gaps those were 1.3%, 7% and 27%, the last mostly in a few cases. Cross-sections typically moved under twofold, but at worst by over 10⁵ (in Ge). By the later, fuller set of those repeats, about one in nine distances between the minima, and one in seven Huang–Rhys factors, moved by 10% or more. Searching 26 crossings in all coordinates changed their barriers by about 20% of their mean, and lowered 5 by over 0.1 eV. In a small cell, VASP's HSE06 repeated 172 sums of the two relaxation energies to 0.3% of their mean in the wider gaps, and to 0.5% in the narrower. In one more it ended in another electronic state, and was 55% higher. A barrier that rests on an extended curve is rough. Searching 61 defects again, with three times the random moves, found a lower state at 7 of their 183 stable charges (4%).", "definitions": "Q is the mass-weighted distance along the straight line from the higher charge's minimum (x = 0) to the lower's (x = 1). A charge's relaxation energy is its energy at the other's structure above its own minimum. Its phonon energy is from the cell's curvature along Q about that minimum, and its Huang–Rhys factor counts the phonons in its relaxation. A barrier on the curves is the least classical energy at which the two states meet, with the carrier at its band's edge. Tunnelling or a crossing off the line can make a real activation energy far lower, and a repulsive centre's field adds to it. Marcus's is (released − λ)²/4λ, for the mean relaxation energy λ, where the two are within twofold. A capture is inverted if it releases more than the final charge's relaxation energy. Light's energies are vertical ones, between the level and that band's edge. They're given where they lie in the gap and both charges keep the carrier on the defect, and don't show that it glows. A width is at half height, for a Gaussian. It takes one vibration along the line for all those in the cell, and so is narrower than they would give wherever soft and stiff ones both take part. A cross-section is for direct capture by many phonons alone, into one final structure, and is the coefficient over √(3kT/m), with the density-of-states mass. It leaves out capture through excited or hydrogen-like states, other vibrations, Auger capture and light, so a real one can be far larger. The carrier is taken to be in its band, though many oxides trap holes by themselves. A host's atom between the sites, with an empty site beside it, has sometimes just swung aside by about 1 Å, with its bonds whole. A small v is a vacancy.", "notes_with_values_in_HSE06_unless_they_name_another_method": ["In this host HSE06 traps a hole with no defect, about 0.12 eV from its band's edge. So a defect binds one only by as much as its level is deeper than that.", "Some of these results are doubtful; see the notes after them."], "band_gap_eV": {"HSE06": 2.6, "DD-r²SCAN": 3.52, "HISS": 3.55, "r²SCAN": 1.67}, "level_above_valence_band_eV": {"HSE06": 2.22, "DD-r²SCAN": 2.83, "HISS": 2.82, "r²SCAN": 1.62}, "distance_between_the_minima_u½Å": {"HSE06": 3.05, "DD-r²SCAN": 3.12, "HISS": 3.3, "r²SCAN": 2.84}, "longest_move_of_an_atom_Å": {"HSE06": 0.51, "DD-r²SCAN": 0.51, "HISS": 0.54, "r²SCAN": 0.47}, "part_of_each_relaxation_energy_from_ions_beyond_the_cell_eV": 0.22, "states": [{"charge": 0, "net_spin_μB": 1, "structure_in_HSE06": "One H lies between the sites, with 1 C at 1.10 Å, 2 O at 2.20 to 2.28 Å and 2 In at 2.21 to 2.41 Å. One C lies on a 4-fold site of O, with 1 H at 1.10 Å and 4 In at 2.16 to 2.49 Å. Those two atoms are 1.10 Å apart.", "relaxation_energy_eV": {"HSE06": 0.84, "DD-r²SCAN": 0.91, "HISS": 1.0, "r²SCAN": 0.71}, "phonon_energy_meV": {"HSE06": 32, "DD-r²SCAN": 33, "HISS": 34, "r²SCAN": 30}, "Huang_Rhys_factor": {"HSE06": 23.0, "DD-r²SCAN": 24.0, "HISS": 26.0, "r²SCAN": 19.0}}, {"charge": -1, "net_spin_μB": 0, "structure_in_HSE06": "One H lies between the sites, with 1 C at 1.09 Å, 1 O at 2.10 Å and 3 In at 2.29 to 2.43 Å. One C lies on a 4-fold site of O, with 1 H at 1.09 Å and 4 In at 2.15 to 2.32 Å. Those two atoms are 1.09 Å apart.", "relaxation_energy_eV": {"HSE06": 1.01, "DD-r²SCAN": 1.08, "HISS": 1.19, "r²SCAN": 0.85}, "phonon_energy_meV": {"HSE06": 37, "DD-r²SCAN": 38, "HISS": 40, "r²SCAN": 35}, "Huang_Rhys_factor": {"HSE06": 24.0, "DD-r²SCAN": 26.0, "HISS": 27.0, "r²SCAN": 21.0}}], "electron_capture": {"reaction": "C_O–H_i(0) + e⁻ → C_O–H_i(-1)", "centre": "neutral", "energy_released_eV": {"HSE06": 0.38, "DD-r²SCAN": 0.69, "HISS": 0.73, "r²SCAN": 0.05}, "barrier_on_the_curves_eV": {"DD-r²SCAN": 0.05, "HISS": 0.07}, "Marcus's_barrier_eV": {"HSE06": 0.08, "DD-r²SCAN": 0.02, "HISS": 0.03, "r²SCAN": 0.17}, "absorbed_light_that_frees_the_carrier_eV": {"HSE06": 1.22, "DD-r²SCAN": 1.61, "HISS": 1.73, "r²SCAN": 0.76}, "doubts_on_the_cross_section": "In DD-r²SCAN and HISS the curves cross close to the minimum at which the coupling was taken, where a coupling that is linear in the move vanishes, so the cross-section may be off tenfold or more, mostly by being too small.", "direct_multiphonon_cross_section_at_300_K_cm²": {"HSE06": 2.5e-17, "DD-r²SCAN": 1.2e-16, "HISS": 8.1e-17, "r²SCAN": 2.2e-18}, "its_range_among_the_hybrids_in_decades": 0.7, "in_HSE06": {"coupling_eV_per_u½Å": 0.034, "coupling_taken_at": "C_O–H_i(0)", "Sommerfeld_factor_at_300_K": 1.0, "coefficient_at_300_K_cm³_per_s": 6.3e-10, "cross_section_cm²": {"150 K": 2.4e-18, "450 K": 6.8e-17}, "its_activation_energy_near_300_K_eV": 0.07}}, "hole_capture": {"reaction": "C_O–H_i(-1) + h⁺ → C_O–H_i(0)", "centre": "attractive", "energy_released_eV": {"HSE06": 2.22, "DD-r²SCAN": 2.83, "HISS": 2.82, "r²SCAN": 1.62}, "barrier_rests_on_an_extended_curve_in": "HSE06, DD-r²SCAN, HISS and r²SCAN", "Marcus's_barrier_eV": {"HSE06": 0.46, "DD-r²SCAN": 0.84, "HISS": 0.68, "r²SCAN": 0.23}, "emitted_light_eV": {"HSE06": 1.38, "DD-r²SCAN": 1.91, "HISS": 1.82, "r²SCAN": 0.91}, "doubts_on_the_cross_section": "An attractive centre often captures much faster through its hydrogen-like states.", "direct_multiphonon_cross_section_at_300_K_cm²": {"HSE06": 6.9e-19, "DD-r²SCAN": 5.6e-24, "HISS": 1.2e-22, "r²SCAN": 3.5e-15}, "its_range_among_the_hybrids_in_decades": 5.1, "in_HSE06": {"coupling_eV_per_u½Å": 0.081, "coupling_taken_at": "C_O–H_i(0)", "Sommerfeld_factor_at_300_K": 33.0, "coefficient_at_300_K_cm³_per_s": 3.6e-12, "cross_section_cm²": {"150 K": 2.1e-19, "450 K": 4e-18}, "its_activation_energy_near_300_K_eV": 0.09}}, "agreement_between_methods": {"the_level_lies": {"in the gap's upper half": "HSE06, DD-r²SCAN, HISS and r²SCAN"}, "the_lower_barrier_on_the_curves_is": {"the electron's": "HSE06, DD-r²SCAN, HISS and r²SCAN"}, "the_electron's_capture_is": {"not inverted": "HSE06, DD-r²SCAN, HISS and r²SCAN"}, "the_hole's_capture_is": {"inverted": "HSE06, DD-r²SCAN, HISS and r²SCAN"}, "range_of_λ_among_the_hybrids_as_percent_of_its_mean": 17}, "atoms_in_HSE06": {"orbital_that_takes_the_carrier": "By Löwdin's projections at x = 0.4 and one k-point, which can make like atoms differ, it has 55% on C1 (mostly p), 8% on O4 (mostly p) and 8% on In3 (mostly p), and 2% on the half of the atoms that is furthest from the defect.", "bonds_and_near_distances_that_change_most_Å_from_0_to_-1": ["In3–C1 2.487 → 2.174", "In3–O3 2.219 → 2.358", "In3–O4 2.202 → 2.326", "In4–C1 2.399 → 2.318", "In6–O4 2.246 → 2.168", "In7–O4 2.220 → 2.145"], "columns": "atom | place at x = 0, in Å from the defect's middle | move to x = 1, in Å | moments at x = 0 and 1, in μB | Bader charges likewise", "nearest_atoms": ["H1 | 0.45 -0.30 0.07 | -0.25 -0.01 0.44 | 0.03 0.00 | 0.01 0.03", "C1 | -0.45 0.30 -0.07 | 0.01 -0.05 -0.12 | 0.55 0.00 | -0.99 -1.31", "O1 | 1.73 0.35 1.73 | 0.03 -0.02 0.03 | 0.03 0.00 | -1.31 -1.32", "In2 | -2.02 -1.04 0.69 | 0.01 0.03 0.00 | 0.04 0.00 | 1.85 1.82", "In3 | 0.24 -1.16 -1.96 | -0.01 0.16 0.12 | 0.06 0.00 | 1.91 1.80", "O2 | 1.76 -1.99 -0.72 | 0.03 -0.03 0.01 | 0.01 0.00 | -1.31 -1.32", "In4 | -1.97 1.55 -1.44 | 0.04 -0.04 0.01 | 0.03 0.00 | 1.93 1.92", "O3 | -0.99 -2.50 -0.69 | -0.04 -0.07 0.09 | 0.01 0.00 | -1.31 -1.32", "In5 | 3.11 -1.01 0.72 | -0.01 -0.01 -0.01 | 0.00 0.00 | 1.97 1.97", "O4 | -0.99 0.38 -2.95 | -0.06 0.10 -0.15 | 0.09 0.00 | -1.29 -1.32", "O5 | -3.36 -0.01 -0.73 | -0.03 -0.01 0.00 | 0.00 0.00 | -1.31 -1.32", "In6 | 0.56 1.19 -4.35 | -0.01 0.00 -0.02 | 0.00 0.00 | 1.97 1.97", "In7 | -2.01 -1.00 -4.36 | 0.03 0.01 0.00 | 0.00 0.00 | 1.98 1.97"]}, "curves_in_HSE06": {"columns": "x | Q in u½Å | the cell's energy in eV above its own minimum, of C_O–H_i(0) | of C_O–H_i(-1). Brackets mark a point that the curve leaves out, as one charge's electrons are changing their state there or before it, and a dash one that wasn't obtained.", "points": ["-1.31 | -4.00 | 2.559 | (4.101)", "-0.96 | -2.93 | 1.386 | (2.881)", "-0.65 | -1.98 | 0.614 | (1.988)", "-0.39 | -1.19 | 0.210 | 1.409", "0.00 | 0.00 | 0.000 | 0.785", "0.20 | 0.61 | 0.040 | 0.553", "0.40 | 1.22 | 0.136 | 0.356", "0.80 | 2.44 | 0.426 | 0.054", "1.00 | 3.05 | (0.618) | 0.000", "1.34 | 4.07 | (1.101) | 0.208", "1.56 | 4.75 | (1.685) | 0.622", "1.81 | 5.52 | (2.660) | 1.409", "2.08 | 6.34 | (4.037) | 2.603"]}, "host_crystal": {"primitive_cell_Å": ["5.0785 5.0785 5.0785", "5.0785 -5.0785 -5.0785", "-5.0785 5.0785 -5.0785"], "supercell_matrix": [[-1, 1, 0], [-1, -1, -2], [-1, -2, -1]], "nearest_image_Å": 14.4, "means_over_directions_in_r²SCAN": {"optical_permittivity": 4.31, "static_permittivity": 10.5, "mean_longitudinal_optical_phonon_meV": 70}, "masses_of_one_band_and_valley_in_HSE06": {"electron": {"density_of_states": 0.22, "harmonic_mean": 0.22}, "hole": {"density_of_states": 5.0, "harmonic_mean": 4.4}}}, "notes_on_the_results": {"notes_with_values_in_HSE06_unless_they_name_another_method": ["C_O–H_i(0) is never the lowest charge (a negative U), by at least 0.24 eV: +1 and -1 are equal at 2.46 eV from the valence band's edge.", "In HSE06, DD-r²SCAN, HISS and r²SCAN the carrier changes its orbital on the defect between the minima. The curves keep to one orbital, so barriers beyond that change are less sure."]}, "run_times": ["HSE06 relaxation and search for lower electronic states in our DFT code, 3 runs (161 atoms): 25 to 30 s each on one H100.", "HSE06 in our DFT code: both charges' relaxations, the points of both curves, and the searches for lower electronic states (161 atoms): 266 s on one H100.", "HSE06 relaxation of the perfect supercell, and band edges in the primitive cell, in our DFT code (160 atoms): 18 s on one H200.", "HSE06 electron–phonon couplings with the band edges in our DFT code (161 atoms): 248 s on one H100.", "DD-r²SCAN in our DFT code: both charges' relaxations, the points of both curves, and the searches for lower electronic states (161 atoms): 339 s on one H100.", "DD-r²SCAN relaxation of the perfect supercell, and band edges in the primitive cell, in our DFT code (160 atoms): 17 s on one H100.", "HISS in our DFT code: both charges' relaxations, the points of both curves, and the searches for lower electronic states (161 atoms): 337 s on one H100.", "HISS relaxation of the perfect supercell, and band edges in the primitive cell, in our DFT code (160 atoms): 38 s on one H200.", "r²SCAN in our DFT code: both charges' relaxations, the points of both curves, and the searches for lower electronic states (161 atoms): 1,691 s on 32 vCPUs (Intel Xeon Platinum 8488C).", "r²SCAN relaxation of the perfect supercell, and band edges in the primitive cell, in our DFT code (160 atoms): 28 s on 32 vCPUs (AMD EPYC)."]}